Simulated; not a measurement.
{"formula": "Zr2PdSb3", "space_group": "P-4m2", "property": "plasma frequency and Fermi velocity", "method": {"name": "r²SCAN", "program": "The DFT code and BoltzTraP2 26.3.1", "known_error": "In our tests on 28 metals, its plasma frequencies missed the measured ones by 13% in the median and were mostly too high, most of all in the magnets Fe and FeSn, at 1.7 and 2.6 times the measured."}, "notes": ["BoltzTraP2 interpolated the bands from 360 irreducible k-points. The sums over the Fermi surface are at 300 K, without spin–orbit coupling. The plasma frequency is Drude's, unscreened. All electrons are taken to have one mean free path λ, which isn't calculated. Correlations that make electrons heavier are left out."], "values": {"plasma_frequency_eV": 3.81, "rms_fermi_velocity_1e5_m_per_s": 5.26, "resistivity_times_mean_free_path_1e-16_ohm_m2": 20.4, "lowest_plasma_frequency_eV": 1.5, "highest_plasma_frequency_eV": 4.54, "resistivity_times_mean_free_path_along_best_axis_1e-16_ohm_m2": 14.9, "resistivity_times_mean_free_path_along_worst_axis_1e-16_ohm_m2": 75.7}, "structure": {"cell": {"a": 3.949, "c": 8.665}, "sites": [["Zr", "2g", 0, 0.5, 0.2622], ["Pd", "1a", 0, 0, 0], ["Sb", "1b", 0.5, 0.5, 0], ["Sb", "2g", 0, 0.5, 0.6195]], "relaxed_in": "r²SCAN", "starting_structure": "a calculated one from the Materials Project"}, "ground_state": {"method": "r²SCAN", "program": "dft", "energy_above_hull_meV_per_atom": 87, "magnetic_order": "none"}, "notes_on_the_results": {"notes": ["The plasma frequency is 4.54 eV in the ab plane and 1.50 along c, with a root mean square of 3.81.", "The resistivity times λ is 14.9 × 10⁻¹⁶ Ω m² in the ab plane and 75.7 along c, with a harmonic mean of 20.4."]}, "run_times": {"this_property": ["r²SCAN single point with band energies, 2 runs (6 atoms, 300 k-points): 15 s (bands at 72 k-points) and 21 s (bands at 147 k-points) on 4 vCPUs (AMD EPYC).", "r²SCAN single point with band energies, 3 runs (6 atoms, 300 k-points): from 10 s to 12 s (both of those: bands at 320 k-points) on 16 vCPUs (AMD EPYC), summing to 33 s.", "BoltzTraP2, band interpolation and Boltzmann transport, 3 runs (6 atoms, 5 bands): from 6 s (72 irreducible k-points) to 7 s (360 irreducible k-points) on 4 vCPUs (AMD EPYC), summing to 19 s.", "Together these used 12 vCPU-minutes."]}}